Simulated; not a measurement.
{"formula": "Ni3Pt", "space_group": "Pm-3m", "property": "phonon spectrum", "method": {"name": "harmonic phonons by finite displacements in r²SCAN", "program": "Our DFT code for the forces and phonopy 4.13 for the interpolation, with our own scripts for the force constants and sums", "known_error": "In our tests of r²SCAN, 11 of 136 crystals with a measured structure had an imaginary mode, and in 7 crystals whose lowest mode was at 20i to 73i cm⁻¹, VASP's lay within 9 cm⁻¹ of it."}, "notes": ["The force constants are from frozen waves at 4 distinct wavevectors, on a superlattice that is at least 7 Å across.", "The electrons are smeared by 0.15 eV, which weakens any anomaly that comes from the Fermi surface.", "The zone's boundary is listed only where a wave doubles the cell.", "The k-points can move a metal's low modes far: in our tests a denser mesh raised one by half in one metal, and made a large imaginary one real in another.", "The spectrum is that of this magnetic state, and weak moments that the real metal lacks could hide an instability.", "The dispersion's lines are in the reciprocal axes of the conventional cell, and run from Γ up to the wave that doubles the primitive cell. A point with * is interpolated, which is least sure for the lowest branches, and can make a real mode imaginary. On a superlattice under 10 Å across, a low mode with * can be off by half or more, as one was in our test of HfVGe.", "A negative frequency is an imaginary one.", "The values leave out spin–orbit coupling.", "The remaining notes are on the crystal's structure and ground state.", "r²SCAN can give a metal moments that are too large, or that the real one lacks, and can choose the wrong order."], "caution": "Some of these results are doubtful; see the notes after them.", "values": {"has_imaginary_modes": true, "most_imaginary_frequency_cm-1": -119, "most_imaginary_at": "M", "highest_frequency_cm-1": 276, "optical_frequencies_at_gamma_cm-1": [153, 153, 153, 220, 220, 220, 259, 259, 259], "frequencies_at_zone_boundary_cm-1": {"M": [-119, 100, 100, 117, 123, 196, 202, 209, 209, 241, 241, 259], "R": [89, 89, 89, 127, 127, 184, 184, 184, 217, 276, 276, 276], "X": [98, 98, 132, 134, 134, 164, 216, 223, 223, 230, 230, 243]}, "dispersion_cm-1": {"(ζ, 0, 0)": {"ζ = 0": [0, 0, 0, 153, 153, 153, 220, 220, 220, 259, 259, 259], "ζ = 1/8*": [33, 33, 57, 151, 152, 152, 219, 219, 219, 256, 256, 258], "ζ = 1/4*": [63, 63, 108, 144, 147, 147, 218, 218, 218, 248, 248, 254], "ζ = 3/8*": [87, 87, 134, 140, 140, 150, 216, 219, 219, 237, 237, 247], "ζ = 1/2": [98, 98, 132, 134, 134, 164, 216, 223, 223, 230, 230, 243]}, "(ζ, ζ, 0)": {"ζ = 0": [0, 0, 0, 153, 153, 153, 220, 220, 220, 259, 259, 259], "ζ = 1/8*": [42, 44, 80, 146, 150, 153, 216, 218, 221, 252, 254, 256], "ζ = 1/4*": [45, 79, 128, 129, 136, 161, 206, 215, 226, 235, 248, 251], "ζ = 3/8*": [-85, 97, 115, 119, 126, 188, 201, 211, 216, 234, 245, 254], "ζ = 1/2": [-119, 100, 100, 117, 123, 196, 202, 209, 209, 241, 241, 259]}, "(ζ, ζ, ζ)": {"ζ = 0": [0, 0, 0, 153, 153, 153, 220, 220, 220, 259, 259, 259], "ζ = 1/8*": [50, 50, 95, 144, 144, 155, 213, 219, 219, 250, 254, 254], "ζ = 1/4*": [69, 69, 123, 126, 126, 178, 199, 209, 209, 244, 254, 254], "ζ = 3/8*": [76, 76, 97, 125, 125, 187, 191, 191, 207, 263, 268, 268], "ζ = 1/2": [89, 89, 89, 127, 127, 184, 184, 184, 217, 276, 276, 276]}}, "density_of_states": {"bin_width_cm-1": 20, "percent_of_modes": [0, 1, 3, 4, 7, 5, 17, 3, 2, 9, 17, 7, 18, 3], "percent_imaginary": 2.4}, "mean_frequency_cm-1": null, "zero_point_energy_meV_per_atom": null, "vibrational_entropy_J_per_K_mol_atoms": null, "isochoric_heat_capacity_J_per_K_mol_atoms": null}, "structure": {"cell": {"a": 3.623}, "sites": [["Ni", "3c", 0, 0.5, 0.5], ["Pt", "1a", 0, 0, 0]], "relaxed_in": "r²SCAN", "starting_structure": "a calculated one from the Materials Project"}, "ground_state": {"method": "r²SCAN", "program": "our DFT code", "energy_above_hull_meV_per_atom": 0, "magnetic_order": "ferromagnetic"}, "notes_on_the_results": {"notes": ["The imaginary modes weren't calculated again with more k-points, although too few can make one where the bands are steep.", "There are imaginary modes at 1 of the 4 wavevectors that were calculated. The lowest calculated mode is 119i cm⁻¹ at M. It has 100% of its kinetic energy on Pt. Pt moves furthest. So in r²SCAN the crystal would distort at 0 K, but that functional can invent such a mode in a magnetic metal. In our test it gave a stable ferromagnet (hcp Co) a mode of about 250i cm⁻¹ in two codes, where PBEsol has a real one at 266 cm⁻¹.", "The sums over the modes don't count as values, since they need every mode to be real. With every imaginary mode, which is 2.4% of all, taken as a real one of the same size, the sums over the zone give a mean frequency of 172 cm⁻¹, a zero-point energy of 32.0 meV per atom, and at 298 K an entropy of 32.9 and a heat capacity of 23.4 J/(K·mol of atoms).", "The forces are those of its calculated ferromagnetic order at 0 K."]}, "run_times": {"this_property": ["Our DFT code, r²SCAN single point (4 atoms, 3,456 k-points, spin-polarised): 18 s on 4 vCPUs (AMD EPYC).", "Our DFT code, r²SCAN single point, 6 runs (spin-polarised): from 47 s (4 atoms, 3,456 k-points) to 3.2 min (8 atoms, 1,728 k-points) on 16 vCPUs (AMD EPYC), summing to 12 min.", "phonopy, phonon spectrum and thermal properties from given force constants (4 atoms): 2 s on 4 vCPUs (AMD EPYC).", "phonopy, phonon density of states from given force constants (4 atoms): 1 s on 4 vCPUs (AMD EPYC).", "phonopy, phonon dispersion from given force constants (4 atoms): 2 s on 4 vCPUs (AMD EPYC).", "Together these used 3.2 vCPU-hours."]}}